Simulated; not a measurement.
{"formula": "LiTl2MnCl5", "space_group": "Cmc2_1", "property": "altermagnetism and spin splitting", "method": {"name": "r²SCAN+U+rVV10 (U = 1.7 eV on Mn)", "program": "dft", "known_error": "Its classing of a given order agreed with a second analysis for all 137 antiferromagnets in our tests, and r²SCAN overstated the largest splitting by 40% in the one metal that we set against photoemission (Yang et al., arXiv:2405.12575)."}, "notes": ["These values belong to the calculated collinear order, which may well not be the real one, and another order would have others.", "The remaining notes are on the crystal's structure and ground state.", "In our tests on five chlorides and bromides, the gap in r²SCAN with a U was up to 1.5 eV too narrow.", "With spin–orbit coupling a gap in r²SCAN+U+rVV10 is usually too narrow, so it needn't be nearer the real one than the gap without.", "r²SCAN+U+rVV10 can choose the wrong magnetic order, or give one to a crystal that really has none."], "caution": "Some of these results are doubtful; see the notes after them.", "values": {"is_altermagnet": true, "largest_spin_moment_within_a_sphere_μB": 4.47, "wave_type": "d", "mean_splitting_in_the_top_1_eV_of_filled_states_eV": 0.011, "mean_splitting_in_the_bottom_1_eV_of_empty_states_eV": 0.005, "largest_splitting_in_those_filled_states_eV": 0.078, "is_clearly_below_other_sorts_of_order": false, "best_other_order_less_best_altermagnet_meV_per_magnetic_atom": 0.0}, "structure": {"cell": {"a": 3.9, "b": 17.911, "c": 13.059}, "sites": [["Li", "4a", 0, 0.0591, 0], ["Tl", "4a", 0, 0.3679, 0.14], ["Tl", "4a", 0, 0.3953, 0.7674], ["Mn", "4a", 0, 0.2915, 0.4291], ["Cl", "4a", 0, -0.0015, 0.1538], ["Cl", "4a", 0, 0.154, 0.4495], ["Cl", "4a", 0, 0.1887, 0.0606], ["Cl", "4a", 0, 0.2181, 0.8016], ["Cl", "4a", 0, 0.4345, 0.4019]], "relaxed_in": "r²SCAN+U+rVV10 (U = 1.7 eV on Mn)", "starting_structure": "a calculated one from the Alexandria database"}, "ground_state": {"method": "r²SCAN+U+rVV10", "program": "dft", "energy_above_hull_meV_per_atom": 26, "magnetic_order": "antiferromagnetic", "kind_of_order_is_decided_in_this_method": false}, "notes_on_the_results": {"notes": ["In the calculated order, spins are parallel out to 3.90 Å, and opposed in all of the Mn–Mn pairs at 6.97 Å and in none at 7.80 Å. The real crystal's pattern can be another.", "It is an altermagnet, of d-wave type. No translation or inversion takes one spin's atoms to the other's, but a twofold screw rotation does. So the two spins' bands are split, with a sign that changes across two surfaces through Γ. Of the orders that were searched, the best that isn't an altermagnet lies within 0.5 meV per Mn of it, which is too close to rank. That compares the best order of each sort on the structure and k-points of the search's rougher runs, and so leaves out what each gains by relaxing. The two oppose about the same shares of the near pairs of spins, so a list of orders by those shares may show them as one. An order that alternates from cell to cell is no altermagnet. For each of the 5 distinct ways to double the cell, the one that is most like this order was also run, with no atom moved from this order's own relaxed structure. The lowest of those, which alternates across the (010) planes, lies within 0.5 meV per Mn of it, which is too close to rank. The energy that is given for the best other order counts the lowest of the doubled cells too.", "The splittings leave out spin–orbit coupling, and are between each band and the same band of the other spin at its k-point. A mean splitting is over a mesh of 251 k-points that is skewed to keep off the planes where symmetry allows no splitting. The largest splitting found in the top 1 eV of the filled states is 0.078 eV, between −0.82 and −0.75 eV from the valence top, at a point near k = (0, 0.5, 0.17). Bands are paired in order of energy, which understates a splitting where they cross. Here k is in the reciprocal axes of the conventional cell.", "The remaining notes are on the crystal's structure and ground state.", "The magnetic order is undecided, since the lowest states are too close to rank with confidence."]}, "run_times": {"this_property": ["r²SCAN+U+rVV10 single point with band energies (18 atoms, 120 k-points, bands at 125 k-points, spin-polarised): 81 s on 16 vCPUs (Intel Xeon).", "r²SCAN+U+rVV10 single point, 6 runs (spin-polarised): from 18 s (18 atoms, 80 k-points) to 61 s (36 atoms, 40 k-points) on 16 vCPUs (Intel Xeon), summing to 4.2 min.", "Together these used 90 vCPU-minutes."]}}